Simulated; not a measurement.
{"formula": "La4CoBr5", "space_group": "C2/m", "property": "relaxed structure and formation energy", "method": {"name": "r²SCAN+rVV10", "program": "dft", "known_error": "On compounds with a large volume per atom in our tests, it missed measured formation enthalpies by 0.06 eV per atom and volumes by 1.7% on average. Its competing phases and elements may have used any of our builds. Put on one zero, their energies agreed within 0.13 meV per atom in nine of ten, but about one magnetic run in fifty ended in another state."}, "notes": ["A learned potential took the relaxation's first steps, and DFT finished it. No distortion of lower symmetry was looked for, except any that an order of spins or orbitals brings, so the crystal may be unstable against one.", "The hull is built from a list of measured and predicted phases of these elements, in the same method. Most of those were relaxed by a learned potential and then loosely by DFT, which in a few left the potential's cell as it was.", "In our tests the cohesive energies of 22 transition metals missed by 0.4 eV per atom on average, and a compound carries its elements' errors in proportion.", "A label such as La1 counts that element's sites, in the structure's order.", "Our list of phases has no other structure of this formula, so none was compared."], "caution": "Some of these results are doubtful; see the notes after them.", "structure": {"cell": {"a": 17.97, "b": 4.496, "c": 8.737, "beta": 109.34}, "sites": [["La", "4i", 0.1404, 0, 0.066], ["La", "4i", 0.5146, 0, 0.2424], ["Co", "2a", 0, 0, 0], ["Br", "2c", 0, 0, 0.5], ["Br", "4i", 0.3357, 0, 0.1642], ["Br", "4i", 0.3108, 0, 0.6757]], "relaxed_in": "r²SCAN+rVV10", "before_relaxation": {"source": "a calculated one from the Open Quantum Materials Database", "space_group": "C2/m", "cell": {"a": 19.375, "b": 4.073, "c": 8.807, "beta": 105.11}, "sites": [["La", "4i", 0.1525, 0, 0.0987], ["La", "4i", 0.4982, 0, 0.2104], ["Co", "2a", 0, 0, 0], ["Br", "2c", 0, 0, 0.5], ["Br", "4i", 0.327, 0, 0.153], ["Br", "4i", 0.335, 0, 0.6413]]}}, "values": {"formation_energy_eV_per_atom": -1.607, "energy_above_hull_meV_per_atom": 15, "cohesive_energy_eV_per_atom": 4.54, "band_gap_eV": 0.11, "gap_is_direct": false, "least_direct_gap_eV": 0.13, "density_g_per_cm3": 5.06, "volume_Å3_per_atom": 33.3, "magnetic_order": "none", "dimensions_of_bonding": 3, "is_polar": false, "nearest_neighbours_Å": {"La–Co": 2.4, "La–Br": 2.98}, "neighbours": {"La1": "1 Co at 2.40 Å, 5 Br (2 at 3.10, 2 at 3.14 and 1 at 3.33 Å) and 4 La (2 at 3.85 and 2 at 3.89 Å)", "La2": "4 Br (1 at 2.98, 1 at 3.06 and 2 at 3.25 Å), 2 Co at 3.04 Å and 4 La (2 at 3.85 and 2 at 3.89 Å)", "Co": "6 La (2 at 2.40 and 4 at 3.04 Å, the nearest two 180° apart) [octahedron, uneven bonds, angles 85 to 95°]", "Br1": "4 La at 3.25 Å", "Br2": "4 La (1 at 3.06, 2 at 3.14 and 1 at 3.33 Å)", "Br3": "3 La (1 at 2.98 and 2 at 3.10 Å)"}, "lowest_mixture_of_other_formulas": [{"formula": "La3CoBr3", "space_group": "I4_132", "share_of_atoms": 0.7, "formation_energy_eV_per_atom": -1.427, "structure_is_by_analogy": true}, {"formula": "La2Br5", "space_group": "P2_1/m", "share_of_atoms": 0.233, "formation_energy_eV_per_atom": -2.213, "structure_is_from": "the Materials Project"}, {"formula": "LaBr", "space_group": "P6_3/mmc", "share_of_atoms": 0.067, "formation_energy_eV_per_atom": -1.605, "structure_is_by_analogy": true}], "energy_above_that_mixture_meV_per_atom": 15}, "notes_on_the_results": {"notes": ["With a gap as narrow as this crystal's, r²SCAN+rVV10 can put the wrong valley lowest, as it does in Ge.", "The crystal's relaxation moved far from the starting structure.", "Through its 5 Br, La1 shares edges with 4 La, and corners with 5 La (La–Br–La 78 to 178°). Through its 4 Br, La2 shares an edge with 1 La, and corners with 9 La (La–Br–La 78 to 180°). That count leaves out Co.", "The formation energy is relative to double hcp La, ferromagnetic fcc Co (lower in r²SCAN+rVV10 than its usual form) and solid Br₂.", "No lower state came from starting with parallel or opposed spins.", "The band gap is indirect, from Γ to the zone-boundary point k = (0, 0, 0.5). The least direct gap lies at Γ. Here k is in the reciprocal axes of the conventional cell.", "In r²SCAN+rVV10, a gap as narrow as this crystal's is often half the real one, or less."]}, "run_times": {"relaxation_and_ground_state": ["The learned potential PET-OMat, first guess at the structure, which DFT may not use (10 atoms): 10 s on 4 vCPUs (Intel Xeon).", "r²SCAN+rVV10 single point, 18 runs: from 15 s (10 atoms, 80 k-points, light settings) to 4.7 min (20 atoms, 40 k-points, spin-polarised, light settings) on 4 vCPUs, summing to 15 min.", "r²SCAN+rVV10 single point, 9 runs: from 11 s (20 atoms, 32 k-points, light settings) to 63 s (20 atoms, 150 k-points, spin-polarised) on 16 vCPUs, summing to 3.5 min.", "r²SCAN+rVV10 single point, 2 runs (20 atoms, spin-polarised, light settings): 3 s (32 k-points) and 3 s (40 k-points) on one H100 GPU.", "r²SCAN+rVV10 relaxation, 4 runs (10 atoms): from 17 s (60 k-points, 2 steps) to 13 min (135 k-points, spin-polarised, 20 steps) on 4 vCPUs, summing to 15 min.", "r²SCAN+rVV10 relaxation, 5 runs: from 4 s (10 atoms, 288 k-points, 5 steps) to 17 s (10 atoms, 135 k-points, spin-polarised, 19 steps) on one H100 GPU, summing to 44 s.", "r²SCAN+rVV10 single point, 13 runs: from 18 s (10 atoms, 36 k-points, spin-polarised, light settings) to 2.2 min (20 atoms, 32 k-points, spin-polarised, light settings) on 4 vCPUs (Intel Xeon), summing to 14 min.", "r²SCAN+rVV10 relaxation (10 atoms, 60 k-points, 2 steps): 21 s on 4 vCPUs (Intel Xeon).", "r²SCAN+rVV10 single point with band energies, 2 runs (10 atoms, 80 k-points): 44 s (bands at 10 k-points) and 48 s (bands at 113 k-points) on 4 vCPUs (Intel Xeon).", "Together these used 4.0 vCPU-hours and 50 s of an H100."]}}